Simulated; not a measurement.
{"material": "amorphous Hf₄₅Si₂₈Mg₁₈Ti₉ oxide", "family": "amorphous high-κ oxides", "design": {"base": "Hf", "second": "Ti", "second_percent": 9, "third": "Si", "third_percent": 28, "fourth": "Mg", "fourth_percent": 18, "nitrogen": 0}, "nominal_atomic_percent": {"Hf": 15.96, "Mg": 6.38, "O": 64.54, "Si": 9.93, "Ti": 3.19}, "method": "The learned potential PET-MAD-S 1.6 cooled 6 melts of about 100 atoms (starting temperature 4200 to 4500 K) at 93 to 99 K/ps, with its pressure corrected to DFT's, to 45% of their starting temperature, and then to 300 K in a few ps. r²SCAN+rVV10 then relaxed each glass's atoms and volume at 0 K. Springs kept the hot anions from pairing. So fast a quench leaves more disorder than a real glass has, and the composition may really crystallise or unmix. VASP then calculated the cells in r²SCAN+rVV10 at one k-point, without spin. A learned potential proposes how the ions follow a strain or a field, and directions in which it slides are pinned. That can leave one cell's modulus a fifth too high. The moduli are Voigt's averages, an upper bound. Neighbours are counted within 1.32 times the cation's usual distance to its three nearest anions, and their means are over the cations. The mean bond length averages each kind of bond's median. The formation energy is from the elements' crystals and molecules, with no correction. The electrons' responses are plain r²SCAN's. The spectrum is of independent electrons on a finer mesh, with the empty bands raised by HSE06's shift. Tauc's line is fitted where α is 30,000 to 200,000 per cm, and no gap is given where it ends well below the cells' lowest transitions. The index is at 633 nm, from ε∞ in a finite field, with that spectrum's dispersion.", "check_against_measurements": {"summary": "Against measurements on dense films and bulk glasses of oxides and oxynitrides, this method's mean error, and its root-mean-square error in a change, were: density 1% low and 5% (45 cases); Young's modulus 18% low and 21% (29 cases); index 1% high and 3% (34 cases); dielectric constant κ 3% low and 37% (76 cases); Tauc gap 13% low and 23% (31 cases, and 1 with no value). Over amorphous materials of all sorts, they were 1% high and 2% for 50 bond lengths, and 1% high and 13% for 53 coordination numbers. No formation energy or thermal conductivity was compared.", "properties": {"density": {"bar": "met", "least_change_taken_as_resolved": "12%"}, "Young's modulus": {"bar": "missed, with an error in a change of 21% (23% among films), against a bar of 11% and 64% for predicting no change", "least_change_taken_as_resolved": "26%"}, "refractive index": {"bar": "missed, with an error in a change of 4.1% among films, against a bar of 3.5% and 19% for predicting no change", "least_change_taken_as_resolved": "7%"}, "dielectric constant κ": {"bar": "missed, with an error in a change of 37% (45% among films), against a bar of 15% and 90% for predicting no change", "least_change_taken_as_resolved": "57%"}, "Tauc gap": {"bar": "missed, with an error in a change of 23%, against a bar of 9% and 39% for predicting no change", "least_change_taken_as_resolved": "26%"}, "mean bond length": {"bar": "missed, with an error in a change of 2.7% among films, against a bar of 2% and 22% for predicting no change", "least_change_taken_as_resolved": "4%"}, "mean coordination number": {"bar": "missed, with an error in a change of 13% (15% among films), against a bar of 10% and 69% for predicting no change", "least_change_taken_as_resolved": "17%"}}}, "density_g_per_cm3": {"mean": 6.054, "standard_error": 0.046, "cells": 6}, "youngs_modulus_gpa": {"mean": 116.185, "standard_error": 5.012, "cells": 6}, "refractive_index": {"mean": 1.894, "standard_error": 0.016, "cells": 4}, "static_dielectric_constant": {"mean": 13.626, "standard_error": 0.834, "cells": 4}, "tauc_gap_ev": {"mean": 4.362, "standard_error": 0.257, "cells": 4}, "mean_coordination": {"mean": 5.277, "standard_error": 0.048, "cells": 6}, "mean_bond_length_angstrom": {"mean": 1.97, "standard_error": 0.004, "cells": 6}, "formation_energy_ev_per_atom": {"mean": -3.359, "standard_error": 0.005, "cells": 6}, "neighbours": {"Hf": {"O": {"number": 6.167, "median_distance_angstrom": 2.097}}, "Mg": {"O": {"number": 5.105, "median_distance_angstrom": 2.034}}, "O": {"Hf": {"number": 1.526, "median_distance_angstrom": 2.097}, "Mg": {"number": 0.5, "median_distance_angstrom": 2.034}, "Si": {"number": 0.619, "median_distance_angstrom": 1.63}, "Ti": {"number": 0.253, "median_distance_angstrom": 1.911}}, "Si": {"O": {"number": 4.0, "median_distance_angstrom": 1.63}}, "Ti": {"O": {"number": 5.158, "median_distance_angstrom": 1.911}}}, "spectrum": {"note": "Near and below the gap it includes the defect states that so fast a quench leaves.", "photon_energy_ev": [3.4, 3.9, 4.4, 4.9, 5.4, 5.9, 6.4, 6.9, 7.4], "epsilon_2": [0.0, 0.002, 0.01, 0.072, 0.326, 0.755, 0.983, 1.347, 2.26]}, "notes_on_the_results": {"remarks": ["HSE06's highest filled and lowest empty levels at Γ, which may be a defect's, lie 4.82, 4.61, 5.02, 3.93 eV apart in the cells. It puts the six levels on each side of the gap 1.29 eV further apart, on average, than r²SCAN does.", "Tauc's line is fitted to the cells' mean r²SCAN spectrum of independent electrons, raised by that much, where α is 30,000 to 200,000 cm⁻¹. α first reaches 10,000 cm⁻¹ at 4.95 eV and 100,000 cm⁻¹ at 5.90 eV.", "The cells' own indices are 1.878, 1.866, 1.891, 1.940, and those cells' mean density is 6.061 g/cm³."]}, "run_times": ["melt and quench on the learned potential PET-MAD-S 1.6, 6 runs (99 to 102 atoms): 6,071 to 7,153 s each on 4 vCPUs (AMD EPYC).", "r²SCAN+rVV10 relaxation in VASP, 6 runs (99 to 102 atoms): 439 to 890 s each on 16 vCPUs (AMD EPYC, Intel Xeon).", "r²SCAN response to a field in VASP, 4 runs (99 to 102 atoms): 1,162 to 1,706 s each on 16 vCPUs (AMD EPYC).", "r²SCAN+rVV10 force constants in VASP, 4 runs (99 to 102 atoms): 535 to 896 s each on 16 vCPUs (AMD EPYC, Intel Xeon).", "r²SCAN+rVV10 elastic constants in VASP, 6 runs (99 to 102 atoms): 826 to 1,678 s each on 16 vCPUs (AMD EPYC, Intel Xeon).", "HSE06 levels in VASP, 4 runs (99 to 102 atoms): 123 to 163 s each on 16 vCPUs (AMD EPYC, Intel Xeon).", "r²SCAN optical spectrum in VASP, 4 runs (99 to 102 atoms): 444 to 852 s each on 16 vCPUs (AMD EPYC, Intel Xeon)."]}